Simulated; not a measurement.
{"material": "amorphous Zr₅₅Hf₂₆Si₁₉ oxide", "family": "amorphous high-κ oxides", "design": {"base": "Zr", "second": "Hf", "second_percent": 26, "third": "Si", "third_percent": 19, "fourth": null, "fourth_percent": 0, "nitrogen": 0}, "nominal_atomic_percent": {"Hf": 8.67, "O": 66.67, "Si": 6.33, "Zr": 18.33}, "method": "One cell of this glass, which learned potentials quenched from the melt and DFT then relaxed. One cell's values scatter about the glass's. Springs kept the hot anions from pairing. So fast a quench leaves more disorder than a real glass has, and the composition may really crystallise or unmix. VASP then calculated the cells in r²SCAN+rVV10 at one k-point, without spin. A cell counts as relaxed if no force is over 0.15 eV/Å. A learned potential proposes how the ions follow a strain or a field, and directions in which it slides are pinned. That can leave one cell's modulus a fifth too high. The moduli are Voigt's averages, an upper bound. Neighbours are counted within 1.32 times the cation's usual distance to its three nearest anions, and their means are over the cations. The mean bond length averages each kind of bond's median. The formation energy is from the elements' crystals and molecules, whose runs had their own cutoff and k-meshes, with no correction. The electrons' responses are plain r²SCAN's. The spectrum is of independent electrons on a finer mesh, with the empty bands raised by HSE06's shift. Tauc's line is fitted where α is 30,000 to 200,000 per cm, and no gap is given where it ends well below the cells' lowest transitions. The index is at 633 nm, from ε∞ in a finite field, with that spectrum's dispersion.", "check_against_measurements": {"summary": "Against measurements on dense films and bulk glasses of oxides and oxynitrides, this method's mean error, and its root-mean-square error in a change, were: density 1% low and 5% (45 cases); Young's modulus 18% low and 21% (29 cases); index 1% high and 3% (34 cases); dielectric constant κ 3% low and 37% (76 cases); Tauc gap 13% low and 23% (31 cases, and 1 with no value). Over amorphous materials of all sorts, they were 1% high and 2% for 50 bond lengths, and 1% high and 13% for 53 coordination numbers. No formation energy or thermal conductivity was compared.", "properties": {"density": {"bar": "met", "least_change_taken_as_resolved": "12%"}, "Young's modulus": {"bar": "missed, with an error in a change of 21% (23% among films), against a bar of 11% and 64% for predicting no change", "least_change_taken_as_resolved": "26%"}, "refractive index": {"bar": "missed, with an error in a change of 4.1% among films, against a bar of 3.5% and 19% for predicting no change", "least_change_taken_as_resolved": "7%"}, "dielectric constant κ": {"bar": "missed, with an error in a change of 37% (45% among films), against a bar of 15% and 90% for predicting no change", "least_change_taken_as_resolved": "57%"}, "Tauc gap": {"bar": "missed, with an error in a change of 23%, against a bar of 9% and 39% for predicting no change", "least_change_taken_as_resolved": "26%"}, "mean bond length": {"bar": "missed, with an error in a change of 2.7% among films, against a bar of 2% and 22% for predicting no change", "least_change_taken_as_resolved": "4%"}, "mean coordination number": {"bar": "missed, with an error in a change of 13% (15% among films), against a bar of 10% and 69% for predicting no change", "least_change_taken_as_resolved": "17%"}}}, "known_limit": "In the comparison with measurements, five of nine films with much La or Zr had a calculated κ of 1.6 to 1.8 times the measured one, though two of LaLuO₃ had a third too little. So a rise in κ that comes from adding either may not be real.", "atoms_in_the_cell": {"Hf": 8, "O": 66, "Si": 7, "Zr": 18}, "density_g_per_cm3": 5.555, "youngs_modulus_gpa": 117.524, "mean_coordination": 5.697, "mean_bond_length_angstrom": 2.027, "formation_energy_ev_per_atom": -3.509, "static_dielectric_constant": 15.609, "refractive_index": 1.992, "tauc_gap_ev": 5.29, "bulk_modulus_gpa": 92.979, "shear_modulus_gpa": 45.575, "electronic_dielectric_constant": 3.854, "hse06_gap_between_levels_at_gamma_ev": 4.907, "failures": [], "structure_from_the_learned_potential": {"cubic_cell_side_angstrom": 10.931, "positions_angstrom": {"Hf": [[1.37, 4.48, 4.167], [5.223, 0.429, 1.03], [4.213, 6.174, 9.815], [1.65, 10.279, 6.084], [0.894, 8.77, 3.105], [3.924, 9.616, 3.645], [0.808, 6.27, 10.914], [0.383, 9.164, 8.659]], "O": [[4.992, 2.429, 1.509], [5.283, 4.154, 3.558], [4.911, 7.92, 10.595], [10.01, 9.357, 2.159], [0.502, 8.356, 6.605], [3.519, 0.033, 5.36], [9.694, 6.286, 0.153], [6.126, 1.274, 10.262], [7.287, 0.395, 1.532], [4.928, 6.293, 2.015], [1.848, 10.09, 1.907], [10.473, 3.928, 4.842], [4.628, 7.601, 8.135], [2.066, 4.375, 6.328], [0.317, 3.727, 2.364], [3.034, 7.914, 2.696], [9.926, 6.198, 6.361], [4.372, 3.545, 6.992], [2.807, 6.496, 0.475], [9.568, 2.266, 6.858], [8.172, 10.016, 4.403], [7.436, 7.901, 3.088], [2.424, 2.78, 4.172], [7.194, 5.119, 6.648], [9.121, 4.103, 8.422], [5.275, 2.036, 5.061], [9.27, 1.46, 4.047], [6.744, 9.474, 9.333], [5.581, 9.139, 4.524], [0.195, 10.507, 4.621], [0.209, 2.374, 9.054], [1.214, 6.369, 4.85], [7.749, 7.049, 8.974], [9.082, 5.444, 2.927], [7.265, 7.856, 5.886], [6.21, 2.137, 7.682], [5.018, 10.769, 7.875], [3.619, 10.576, 10.798], [3.053, 5.236, 8.39], [7.116, 5.9, 0.8], [7.87, 3.635, 4.804], [0.482, 7.169, 1.838], [5.279, 9.489, 1.892], [1.212, 4.36, 10.378], [8.642, 1.515, 9.291], [2.241, 8.995, 4.648], [1.046, 10.123, 10.279], [4.541, 4.502, 10.864], [7.95, 8.348, 0.427], [10.928, 10.768, 7.273], [1.751, 1.443, 0.592], [4.657, 5.793, 6.061], [2.674, 5.178, 2.766], [10.227, 7.834, 4.203], [9.396, 9.13, 9.22], [7.545, 3.216, 2.047], [9.409, 3.607, 0.009], [0.94, 7.367, 9.367], [2.215, 1.548, 7.037], [6.934, 3.655, 10.508], [8.026, 10.719, 6.903], [2.482, 9.597, 7.987], [5.798, 5.287, 8.82], [4.045, 0.489, 2.737], [9.723, 1.539, 1.431], [3.544, 2.373, 9.173]], "Si": [[8.022, 8.512, 9.726], [3.286, 6.466, 2.065], [0.004, 7.19, 5.556], [9.634, 2.516, 8.471], [7.153, 8.727, 4.52], [3.498, 4.957, 6.83], [2.012, 10.779, 0.444]], "Zr": [[9.563, 0.341, 5.801], [5.359, 3.246, 9.218], [9.301, 7.176, 2.144], [4.171, 9.378, 9.015], [8.954, 10.915, 2.669], [7.024, 0.382, 8.403], [4.112, 2.363, 3.417], [4.224, 1.346, 6.721], [0.365, 2.866, 0.553], [6.342, 6.815, 7.306], [1.969, 3.106, 8.299], [5.873, 4.381, 1.523], [9.283, 3.425, 3.159], [5.992, 3.957, 5.413], [7.978, 2.061, 0.378], [8.27, 5.223, 10.149], [6.152, 7.825, 1.304], [9.118, 4.413, 6.278]]}}, "structure_relaxed_by_dft": {"cubic_cell_side_angstrom": 10.892, "positions_angstrom": {"Hf": [[1.346, 4.446, 4.157], [5.218, 0.457, 1.05], [4.158, 6.173, 9.771], [1.624, 10.227, 6.063], [0.913, 8.595, 3.126], [3.868, 9.607, 3.621], [0.812, 6.227, 10.863], [0.405, 9.168, 8.666]], "O": [[4.976, 2.458, 1.45], [5.324, 4.157, 3.543], [4.862, 7.912, 10.557], [10.021, 9.248, 2.127], [0.531, 8.316, 6.619], [3.481, 0.005, 5.341], [9.669, 6.316, 0.084], [6.098, 1.278, 10.202], [7.268, 0.38, 1.518], [4.942, 6.261, 2.002], [1.955, 9.974, 1.975], [10.425, 3.912, 4.831], [4.582, 7.591, 8.098], [2.014, 4.431, 6.268], [0.318, 3.706, 2.35], [3.011, 7.783, 2.758], [9.933, 6.157, 6.4], [4.287, 3.546, 6.972], [2.797, 6.423, 0.51], [9.578, 2.254, 6.821], [8.144, 9.995, 4.353], [7.394, 7.885, 3.057], [2.357, 2.721, 4.23], [7.175, 5.103, 6.645], [9.124, 4.063, 8.408], [5.169, 2.055, 4.999], [9.26, 1.446, 3.974], [6.691, 9.446, 9.249], [5.548, 9.132, 4.497], [0.185, 10.471, 4.611], [0.219, 2.316, 9.075], [1.183, 6.39, 4.74], [7.716, 7.032, 8.93], [9.038, 5.428, 2.928], [7.252, 7.828, 5.845], [6.196, 2.195, 7.598], [4.981, 10.773, 7.818], [3.621, 10.546, 10.774], [3.008, 5.241, 8.349], [7.161, 5.908, 0.82], [7.842, 3.584, 4.806], [0.472, 7.026, 1.854], [5.203, 9.462, 1.883], [1.214, 4.327, 10.307], [8.602, 1.499, 9.242], [2.226, 8.932, 4.656], [1.036, 10.097, 10.324], [4.538, 4.513, 10.822], [7.89, 8.365, 0.41], [10.868, 10.722, 7.264], [1.796, 1.42, 0.712], [4.646, 5.784, 6.026], [2.767, 5.013, 2.773], [10.151, 7.838, 4.24], [9.369, 9.113, 9.197], [7.528, 3.173, 2.03], [9.381, 3.618, 0.049], [1.054, 7.386, 9.364], [2.158, 1.586, 7.007], [6.919, 3.657, 10.457], [7.988, 10.676, 6.861], [2.461, 9.616, 7.985], [5.748, 5.286, 8.778], [4.08, 0.555, 2.769], [9.728, 1.463, 1.335], [3.503, 2.388, 9.171]], "Si": [[7.978, 8.5, 9.667], [3.3, 6.363, 2.088], [10.889, 7.17, 5.565], [9.63, 2.471, 8.439], [7.118, 8.713, 4.488], [3.455, 4.98, 6.783], [2.043, 10.714, 0.52]], "Zr": [[9.526, 0.35, 5.754], [5.323, 3.243, 9.189], [9.234, 7.135, 2.075], [4.166, 9.373, 8.984], [8.976, 10.838, 2.612], [6.968, 0.412, 8.332], [4.026, 2.471, 3.339], [4.149, 1.36, 6.654], [0.379, 2.815, 0.551], [6.3, 6.802, 7.268], [1.946, 3.132, 8.283], [5.896, 4.376, 1.504], [9.239, 3.42, 3.155], [5.971, 3.918, 5.419], [7.959, 2.037, 0.355], [8.255, 5.207, 10.081], [6.109, 7.819, 1.301], [9.085, 4.39, 6.278]]}}, "run_times": ["melt and quench on the learned potential PET-MAD-S 1.6 (with VASP's single points, to correct its pressure), 6 runs (99 to 102 atoms): 3,391 to 7,772 s each on 4 vCPUs (AMD EPYC, Intel Xeon).", "r²SCAN+rVV10 relaxation in VASP, 6 runs (99 to 102 atoms): 295 to 782 s each on 16 vCPUs (AMD EPYC, Intel Xeon).", "r²SCAN response to a field in VASP, 4 runs (99 to 102 atoms): 1,091 to 1,651 s each on 16 vCPUs (AMD EPYC, Intel Xeon).", "r²SCAN+rVV10 force constants in VASP, 4 runs (99 to 102 atoms): 501 to 685 s each on 16 vCPUs (AMD EPYC, Intel Xeon).", "r²SCAN+rVV10 elastic constants in VASP, with no result: 1,414 s on 16 vCPUs (AMD EPYC).", "HSE06 levels in VASP, 4 runs (99 to 102 atoms): 163 to 254 s each on 16 vCPUs (AMD EPYC, Intel Xeon).", "r²SCAN optical spectrum in VASP, 4 runs (99 to 102 atoms): 441 to 817 s each on 16 vCPUs (AMD EPYC, Intel Xeon).", "r²SCAN+rVV10 elastic constants in VASP, 5 runs (99 to 102 atoms): 765 to 1,348 s each on 16 vCPUs (AMD EPYC, Intel Xeon)."]}